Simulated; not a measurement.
{"formula": "HfAl2", "space_group": "P6_3/mmc", "property": "relaxed structure and ground state", "method": {"name": "PBE", "program": "dft", "in_general": "The crystal is relaxed with density functional theory in a plane-wave PAW code, using PBE, a GGA functional, with spin. DFT starts from a learned potential's guess (PET-MAD or PET-OMat) where that lies near the starting structure, and from the starting structure too where the guess goes far. A few collinear magnetic orders are tried wherever a moment survives, and the relaxation keeps the starting symmetry unless such an order lowers it. All this is at 0 K, for perfectly ordered crystals, without zero-point energy, spin–orbit coupling, a Hubbard U or long-range dispersion forces."}, "structure": {"cell": {"a": 5.256, "c": 8.701}, "sites": [["Hf", "4f", "1/3", "2/3", 0.0643], ["Al", "2a", 0, 0, 0], ["Al", "6h", 0.8292, 0.6584, 0.25]], "relaxed_in": "PBE", "starting_structure": "a calculated one from the Materials Project", "before_relaxation": {"space_group": "P6_3/mmc", "cell": {"a": 5.221, "c": 8.656}, "sites": [["Hf", "4f", "1/3", "2/3", 0.0648], ["Al", "2a", 0, 0, 0], ["Al", "6h", 0.8293, 0.6586, 0.25]]}}, "values": {"volume_Å3_per_atom": 17.35, "density_g_per_cm3": 7.42, "formation_energy_eV_per_atom": -0.442, "band_gap_eV": 0.0, "magnetic_order": "none"}, "notes_on_the_results": {"notes": ["Relaxed HfAl₂: space group P6_3/mmc, 12 atoms in the primitive cell, 17.35 Å³ per atom, 7.42 g/cm³", "Neighbours: Hf has 12 Al (9 at 3.09 and 3 at 3.11 Å) and 4 Hf at 3.23 Å. Al1 has 6 Al at 2.67 Å and 6 Hf at 3.09 Å [icosahedron]. Al2 has 6 Al (2 at 2.56, 2 at 2.67 and 2 at 2.69 Å) and 6 Hf (4 at 3.09 and 2 at 3.11 Å) [icosahedron].", "Formation energy: −0.442 eV per atom, from hcp Hf (space group P6_3/mmc) and fcc Al (space group Fm-3m).", "Magnetism: no moments. No lower state came from starting with parallel spins.", "Band gap (PBE): none, so it is a metal. The density of states at the Fermi level, averaged over about 0.1 eV, is 0.30 per eV per atom."]}, "run_times": {"this_calculation": ["PBE single point, 5 runs (12 atoms): from 8 s (196 k-points, light settings) to 19 s (600 k-points) on 4 vCPUs (AMD EPYC), summing to 63 s.", "PBE relaxation (12 atoms, 245 k-points, 5 steps): 16 s on 4 vCPUs (AMD EPYC).", "PBE single point with band energies (12 atoms, 320 k-points, bands at 125 k-points): 34 s on 4 vCPUs (AMD EPYC).", "Together these used 7.5 vCPU-minutes."]}}